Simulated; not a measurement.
{"formula": "Cs3AuO", "space_group": "P6_3/mmc", "property": "band gap under pressure", "method": {"name": "r²SCAN+rVV10, from cells of slightly less and more volume with the shape and atoms relaxed, at 0 K", "program": "dft", "known_error": "In our tests of r²SCAN on nine mostly stiff crystals without moments, the gap's dE/d ln V was on average 1.0 eV from the measured one and its dE/dP 7 meV per GPa, though a soft crystal's error per GPa can be many times that."}, "notes": ["The slopes leave out spin–orbit coupling, which can change them.", "The remaining notes are on the crystal's structure and ground state.", "In our tests on compounds of Rh, Ir, Pd, Pt or Au with oxygen or a halogen, the gap in r²SCAN+rVV10 was typically 30 to 50% narrower than HSE06's, which may itself be too wide."], "caution": "Some of these results are doubtful; see the notes after them.", "structure": {"cell": {"a": 7.7, "c": 6.928}, "sites": [["Cs", "6h", 0.8376, 0.6752, 0.25], ["Au", "2c", "1/3", "2/3", 0.25], ["O", "2a", 0, 0, 0]], "relaxed_in": "r²SCAN+rVV10", "starting_structure": "a measured one from the Crystallography Open Database"}, "values": {"gap_slope_with_pressure_meV_per_GPa": -17.8, "gap_slope_with_log_volume_eV": 0.26, "least_direct_gap_slope_with_log_volume_eV": 0.24, "hydrostatic_bulk_modulus_GPa": 14.5}, "ground_state": {"method": "r²SCAN+rVV10", "program": "dft", "energy_above_hull_meV_per_atom": 0, "band_gap_eV": 1.65, "band_gap_with_spin_orbit_eV": 1.57, "magnetic_order": "none"}, "notes_on_the_results": {"notes": ["With 2% less and more volume (steps of 0.02 in ln V), and the shape and atoms relaxed, the pressure changes by +0.31 and −0.27 GPa, which is a bulk modulus of 14.5 GPa. Each 1% of volume changes a by 0.33% and c by 0.35%.", "The r²SCAN+rVV10 gap changes by −4 meV when squeezed and by +6 meV when stretched, so dE/d ln V is 0.26 eV and dE/dP is −17.8 meV per GPa.", "The gap stays direct, so the least direct gap has nearly the same slope.", "A slope of under 1 eV in the volume is within the method's error, so even its sign is unsure.", "The remaining notes are on the crystal's structure and ground state.", "Its volume ends 5% smaller than in the measured structure from which it began, which is beyond the usual error."]}, "run_times": {"this_property": ["r²SCAN+rVV10 relaxation in a fixed cell, 5 runs (10 atoms, 150 k-points): from 6 s (1 step) to 12 s (3 steps) on 16 vCPUs (AMD EPYC), summing to 49 s.", "r²SCAN+rVV10 single point with band energies, 3 runs (10 atoms, 36 k-points, bands at 30 k-points): 14 to 16 s each on 4 vCPUs (AMD EPYC), summing to 45 s.", "Together these used 16 vCPU-minutes."]}}